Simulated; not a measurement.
{"formula": "Ba3AuIn", "space_group": "Fmmm", "property": "plasma frequency and Fermi velocity", "method": {"name": "r²SCAN", "program": "The DFT code and BoltzTraP2 26.3.1", "known_error": "In our tests on 28 metals, its plasma frequencies missed the measured ones by 13% in the median and were mostly too high, most of all in the magnets Fe and FeSn, at 1.7 and 2.6 times the measured."}, "notes": ["BoltzTraP2 interpolated the bands from 660 irreducible k-points. The sums over the Fermi surface are at 300 K, without spin–orbit coupling. The plasma frequency is Drude's, unscreened. All electrons are taken to have one mean free path λ, which isn't calculated. Correlations that make electrons heavier are left out."], "values": {"plasma_frequency_eV": 2.4, "rms_fermi_velocity_1e5_m_per_s": 3.46, "resistivity_times_mean_free_path_1e-16_ohm_m2": 31.9, "lowest_plasma_frequency_eV": 1.85, "highest_plasma_frequency_eV": 2.87, "resistivity_times_mean_free_path_along_best_axis_1e-16_ohm_m2": 22.8, "resistivity_times_mean_free_path_along_worst_axis_1e-16_ohm_m2": 49.6}, "structure": {"cell": {"a": 7.829, "b": 10.585, "c": 18.475}, "sites": [["Ba", "8i", 0, 0, 0.2058], ["Ba", "16m", 0, 0.1997, 0.4019], ["Au", "8f", 0.25, 0.25, 0.25], ["In", "8g", 0.1854, 0, 0]], "relaxed_in": "r²SCAN", "starting_structure": "a calculated one from the Alexandria database"}, "ground_state": {"method": "r²SCAN", "program": "dft", "energy_above_hull_meV_per_atom": 7, "magnetic_order": "none"}, "notes_on_the_results": {"notes": ["The plasma frequency is 2.87 eV along a, 2.36 along b and 1.85 along c, with a root mean square of 2.40. On their own k-mesh, these sums have 0.71 states per eV and atom at the Fermi level.", "The resistivity times λ is 22.8 × 10⁻¹⁶ Ω m² along a, 33.3 along b and 49.6 along c, with a harmonic mean of 31.9."]}, "run_times": {"this_property": ["r²SCAN single point with band energies, 7 runs (10 atoms, 135 k-points): from 10 s (bands at 48 k-points) to 44 s (bands at 660 k-points) on 16 vCPUs (AMD EPYC), summing to 3.1 min.", "BoltzTraP2, band interpolation and Boltzmann transport, 4 runs (10 atoms, 7 bands): from 2 s (48 irreducible k-points) to 4 s (660 irreducible k-points) on 4 vCPUs (AMD EPYC), summing to 11 s.", "Together these used 50 vCPU-minutes."]}}